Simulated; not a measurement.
{"formula": "KNaSe", "space_group": "Pnma", "property": "band gap under pressure", "method": {"name": "r²SCAN+rVV10, from cells of slightly less and more volume with the shape and atoms relaxed, at 0 K", "program": "dft", "known_error": "In our tests of r²SCAN on nine mostly stiff crystals without moments, the gap's dE/d ln V was on average 1.0 eV from the measured one and its dE/dP 7 meV per GPa, though a soft crystal's error per GPa can be many times that."}, "notes": ["The remaining notes are on the crystal's structure and ground state.", "The gap in r²SCAN+rVV10 is typically 20 to 30% too narrow, by our tests."], "structure": {"cell": {"a": 8.005, "b": 4.789, "c": 8.571}, "sites": [["K", "4c", 0.0108, 0.25, 0.1867], ["Na", "4c", 0.1471, 0.25, 0.5758], ["Se", "4c", 0.2801, 0.25, 0.8958]], "relaxed_in": "r²SCAN+rVV10", "starting_structure": "a measured one from the Crystallography Open Database"}, "values": {"gap_slope_with_pressure_meV_per_GPa": 149, "gap_slope_with_log_volume_eV": -3.72, "least_direct_gap_slope_with_log_volume_eV": -3.72, "hydrostatic_bulk_modulus_GPa": 24.9}, "ground_state": {"method": "r²SCAN+rVV10", "program": "dft", "energy_above_hull_meV_per_atom": 0, "band_gap_eV": 2.75, "magnetic_order": "none"}, "notes_on_the_results": {"notes": ["With 2% less and more volume (steps of 0.02 in ln V), and the shape and atoms relaxed, the pressure changes by +0.52 and −0.48 GPa, which is a bulk modulus of 24.9 GPa. Each 1% of volume changes a by 0.37%, b by 0.22% and c by 0.42%.", "The r²SCAN+rVV10 gap changes by +76 meV when squeezed and by −73 meV when stretched, so dE/d ln V is −3.72 eV and dE/dP is 149.2 meV per GPa.", "The gap stays direct, so the least direct gap has nearly the same slope."]}, "run_times": {"this_property": ["r²SCAN+rVV10 relaxation in a fixed cell, 8 runs (12 atoms, 128 k-points): from 12 s (1 step) to 17 s (4 steps) on 16 vCPUs (AMD EPYC), summing to 1.9 min.", "r²SCAN+rVV10 single point with band energies, 3 runs (12 atoms, 45 k-points): from 7 s to 10 s (both of those: bands at 39 k-points) on 16 vCPUs (AMD EPYC), summing to 26 s.", "Together these used 38 vCPU-minutes."]}}